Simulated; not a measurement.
{"pair": "Ru–Pb", "atomic_numbers": [44, 82], "series": ["Short-range repulsion between Ru and another atom", "Short-range repulsion between Pb and another atom"], "about": "The energy of two neutral atoms as they're pushed together, over that of the separate atoms in the same method. It sets how an ion scatters and slows in plasma etching, sputtering and implantation. Each value is that of the lowest electronic state found with the nuclei at rest. A real collision can be too fast to stay in that state, and can eject electrons, and in a solid the neighbours change the last few eV.", "method": "All-electron calculations in PySCF, spin-unrestricted, with scalar relativity (spin-free X2C), Gaussian nuclei, density fitting and no spin–orbit coupling. The basis is Dyall's uncontracted all-electron triple-zeta one, to which we added even-tempered diffuse functions, and d and f functions in its gaps. It has no counterpoise correction. Of the functionals, r²SCAN is the main one, and only ωB97M-V has a term for dispersion.", "search": "At each distance r²SCAN searched the spins and the numbers of filled σ, π, δ and φ orbitals, in the like double-zeta basis, with real orbitals and the symmetry C2v. It moved one electron at a time, tried the neighbouring distances' configurations and orbitals, and tried opposite spins on the two atoms. The other methods ranked up to twelve of its configurations within 2 eV of its lowest, in that basis. Its own lowest few and each of theirs were then run in the triple-zeta basis, where each method gives its lowest. They all start from r²SCAN's orbitals, so they can miss a state that it puts higher or lacks, as where Hartree–Fock would part the two spins further, or slide into another of the same symmetry. No solution's stability was tested, so one may be a saddle point, and too high. For each free atom, up to eight within 2 eV were run in every method. A d-block atom was also run from every high-spin filling of its s and d orbitals, and of their hybrids. Under about 100 eV, Hartree–Fock then made a like search of its own for the pair, and gives the lower of its two results. MP2 and CCSD(T) weren't run on that search's states.", "correlated_methods": "CCSD(T) is unrestricted MP2 in the triple-zeta basis, plus the difference between CCSD(T) and MP2 in the double-zeta one, without its highest empty orbitals. For the pair it's the lowest over the configurations that are lowest in r²SCAN, ωB97M-V or MP2. A run with an amplitude over 0.6 has broken down, and isn't counted, for the pair or for an atom. CCSD(T) also needs the same Hartree–Fock determinant in both bases. So under 100 eV it isn't given where a jump in the difference between their MP2 correlation energies suggests otherwise, as at about 0.2% of points. MP2 and CCSD(T) correlate the outer 36 of the 126 electrons, and are given only at distances where a gap still lies between those and the rest. In MP2 tests of four heavy pairs that freeze shallow shells, that raised the repulsion by up to 4% at 20 to 110 eV, and by up to 16% at a few eV.", "formulas": "ZBL, Kr–C and Molière aren't calculations of this pair. They're the general screened Coulomb formulas that simulators of sputtering and implantation use, with the last two on Firsov's screening length, as in SDTrimSP's manual (Mutzke et al., report IPP 2019-02).", "numerical_checks": "A sample of 89 pairs was searched again, about twice as widely. Atoms with open d shells are the hardest to search, and there is one such atom in 39 of those pairs, and two in 14. Of the sample's 1845 distances, the second search was over 0.05 eV lower at 5 (at worst by 0.08 eV, for Mg–La at 2.2 Å, or 4% of its energy of 2.11 eV), and the first at 4 (at worst by 0.12 eV, for Br–Zr at 2 Å, or 7.1% of its energy of -1.67 eV). At 24 test geometries of 12 pairs, a much finer grid, exact integrals on the same density, and dropping fewer nearly dependent functions each moved r²SCAN's repulsion by at most 0.004 eV, and at most 0.7%.", "lab_check": "This sort of pair hasn't been checked against measurements, which we have only for pairs of noble gases. Pairs of noble gases missed our check against 26 curves of 14 pairs, which were fitted to the scattering of fast beams between 1954 and 1974, and mostly come from one review (Leonas, Sov. Phys. Usp. 15, 266 (1973)). At the middles of those curves, from 0.4 to 78 eV, r²SCAN's closest approach is off by a mean 5.4% (the mark was 5%, the signed mean is +3.7% and the worst 13%), CCSD(T)'s by 5.4% and the ZBL formula's by 9.7%. In its changes between pairs, of a mean 0.61 Å, r²SCAN is off by 21% (the mark was a third), with the right sign in 219 of the 222 over 0.1 Å.", "doubts": ["All the methods lack spin–orbit coupling, which is strong in Pb. In rough tests of six pairs with W, Pt, Pb or Bi (smeared r²SCAN without spin, in the double-zeta basis), it raised the repulsion by 8 to 48% at 2 to 5 eV, and moved it by up to 5% near 35 eV, and by at most 0.6% over 200 eV. So the last few eV are probably too low, and the free atom's spin needn't be the real one's.", "Some of these results are doubtful; see the notes after them."], "free_atoms_in_r²SCAN": {"Ru": {"spin": 4, "highest_filled_level_eV": -4.29}, "Pb": {"spin": 2, "highest_filled_level_eV": -4.2}}, "energies_eV": [{"distance_Å": 0.4, "r²SCAN": 8108.7, "LDA": 8085.0, "PBE0": 8102.7, "ωB97M-V": 8107.4, "Hartree–Fock": 8122.7, "ZBL": 8771.0, "Kr–C": 7644.2, "Molière": 9246.9}, {"distance_Å": 0.45, "r²SCAN": 5662.0, "LDA": 5643.0, "PBE0": 5657.6, "ωB97M-V": 5661.4, "Hartree–Fock": 5673.4, "ZBL": 6182.3, "Kr–C": 5320.2, "Molière": 6686.9}, {"distance_Å": 0.5, "r²SCAN": 4071.8, "LDA": 4056.3, "PBE0": 4068.6, "ωB97M-V": 4071.6, "Hartree–Fock": 4082.1, "MP2": 4072.4, "CCSD(T)": 4074.9, "ZBL": 4457.8, "Kr–C": 3786.9, "Molière": 4908.7}, {"distance_Å": 0.6, "r²SCAN": 2261.0, "LDA": 2248.4, "PBE0": 2258.4, "ωB97M-V": 2260.3, "Hartree–Fock": 2269.6, "MP2": 2260.7, "CCSD(T)": 2262.6, "ZBL": 2443.3, "Kr–C": 2023.3, "Molière": 2731.2}, {"distance_Å": 0.7, "r²SCAN": 1309.6, "LDA": 1299.4, "PBE0": 1307.5, "ωB97M-V": 1309.0, "Hartree–Fock": 1317.4, "MP2": 1309.5, "CCSD(T)": 1311.2, "ZBL": 1411.8, "Kr–C": 1140.0, "Molière": 1565.9}, {"distance_Å": 0.8, "r²SCAN": 773.7, "LDA": 765.8, "PBE0": 772.2, "ωB97M-V": 773.3, "Hartree–Fock": 780.0, "MP2": 773.1, "CCSD(T)": 774.6, "ZBL": 848.7, "Kr–C": 666.9, "Molière": 917.0}, {"distance_Å": 0.9, "r²SCAN": 473.5, "LDA": 467.1, "PBE0": 472.3, "ωB97M-V": 473.0, "Hartree–Fock": 478.7, "MP2": 472.3, "CCSD(T)": 473.7, "ZBL": 526.6, "Kr–C": 400.8, "Molière": 545.7}, {"distance_Å": 1.0, "r²SCAN": 300.7, "LDA": 295.4, "PBE0": 299.9, "ωB97M-V": 300.4, "Hartree–Fock": 305.9, "MP2": 299.4, "CCSD(T)": 300.7, "ZBL": 335.6, "Kr–C": 245.7, "Molière": 328.8}, {"distance_Å": 1.1, "r²SCAN": 195.2, "LDA": 190.8, "PBE0": 194.8, "ωB97M-V": 195.3, "Hartree–Fock": 200.6, "MP2": 194.1, "CCSD(T)": 195.7, "ZBL": 218.9, "Kr–C": 152.8, "Molière": 200.1}, {"distance_Å": 1.2, "r²SCAN": 128.1, "LDA": 123.9, "PBE0": 127.9, "ωB97M-V": 128.2, "Hartree–Fock": 133.8, "MP2": 126.4, "CCSD(T)": 128.3, "ZBL": 145.8, "Kr–C": 96.13, "Molière": 122.8}, {"distance_Å": 1.3, "r²SCAN": 84.13, "LDA": 80.04, "PBE0": 84.05, "ωB97M-V": 84.37, "Hartree–Fock": 90.1, "MP2": 81.82, "CCSD(T)": 84.07, "ZBL": 99.04, "Kr–C": 60.99, "Molière": 75.87}, {"distance_Å": 1.4, "r²SCAN": 54.8, "LDA": 51.14, "PBE0": 54.87, "ωB97M-V": 55.07, "Hartree–Fock": 61.15, "MP2": 52.03, "CCSD(T)": 54.69, "ZBL": 68.44, "Kr–C": 38.98, "Molière": 47.17}, {"distance_Å": 1.5, "r²SCAN": 35.37, "LDA": 32.08, "PBE0": 35.49, "ωB97M-V": 35.51, "Hartree–Fock": 41.36, "MP2": 32.75, "CCSD(T)": 35.09, "ZBL": 48.03, "Kr–C": 25.05, "Molière": 29.47}, {"distance_Å": 1.6, "r²SCAN": 22.5, "LDA": 19.49, "PBE0": 22.6, "ωB97M-V": 22.45, "Hartree–Fock": 27.89, "MP2": 20.77, "ZBL": 34.19, "Kr–C": 16.18, "Molière": 18.5}, {"distance_Å": 1.8, "r²SCAN": 7.702, "LDA": 5.4, "PBE0": 7.919, "ωB97M-V": 7.961, "Hartree–Fock": 12.15, "MP2": 5.66, "CCSD(T)": 7.543, "ZBL": 17.95, "Kr–C": 6.832, "Molière": 7.368}, {"distance_Å": 2.0, "r²SCAN": 1.061, "LDA": -0.95, "PBE0": 1.382, "ωB97M-V": 1.477, "Hartree–Fock": 4.974, "MP2": -0.727, "CCSD(T)": 0.927, "ZBL": 9.796, "Kr–C": 2.922, "Molière": 2.972}, {"distance_Å": 2.2, "r²SCAN": -1.615, "LDA": -3.408, "PBE0": -1.233, "ωB97M-V": -1.021, "Hartree–Fock": 1.805, "MP2": -4.016, "CCSD(T)": -1.356, "ZBL": 5.501, "Kr–C": 1.263, "Molière": 1.211}, {"distance_Å": 2.4, "r²SCAN": -2.468, "LDA": -4.068, "PBE0": -2.086, "ωB97M-V": -1.849, "Hartree–Fock": 0.407, "MP2": -1.553, "CCSD(T)": -2.207, "ZBL": 3.156, "Kr–C": 0.55, "Molière": 0.497}], "closest_approach": {"about": "The turning point of a head-on collision with that energy in the centre-of-mass frame, by interpolating each method's energies.", "values": [{"energy_eV": 1, "distance_Å": {"r²SCAN": 2.003, "LDA": 1.917, "PBE0": 2.02, "ωB97M-V": 2.026, "Hartree–Fock": 2.289, "MP2": 1.93, "CCSD(T)": 1.996, "ZBL": 2.831, "Kr–C": 2.256, "Molière": 2.243}, "formulas'_errors_in_%_of_r²SCAN's_distance": {"ZBL": 41.3, "Kr–C": 12.6, "Molière": 12.0}, "of_the_methods_but_Hartree–Fock": {"spread_in_%_of_r²SCAN's_distance": 5.5, "against_ZBL": "all stop the atoms closer together"}}, {"energy_eV": 3, "distance_Å": {"r²SCAN": 1.921, "LDA": 1.857, "PBE0": 1.931, "ωB97M-V": 1.933, "Hartree–Fock": 2.106, "MP2": 1.866, "CCSD(T)": 1.914, "ZBL": 2.419, "Kr–C": 1.994, "Molière": 1.998}, "formulas'_errors_in_%_of_r²SCAN's_distance": {"ZBL": 25.9, "Kr–C": 3.8, "Molière": 4.0}, "of_the_methods_but_Hartree–Fock": {"spread_in_%_of_r²SCAN's_distance": 4.0, "against_ZBL": "all stop the atoms closer together"}}, {"energy_eV": 10, "distance_Å": {"r²SCAN": 1.756, "LDA": 1.715, "PBE0": 1.76, "ωB97M-V": 1.76, "Hartree–Fock": 1.845, "MP2": 1.724, "CCSD(T)": 1.753, "ZBL": 1.993, "Kr–C": 1.711, "Molière": 1.733}, "formulas'_errors_in_%_of_r²SCAN's_distance": {"ZBL": 13.5, "Kr–C": -2.6, "Molière": -1.3}, "of_the_methods_but_Hartree–Fock": {"spread_in_%_of_r²SCAN's_distance": 2.5, "against_ZBL": "all stop the atoms closer together"}}, {"energy_eV": 30, "distance_Å": {"r²SCAN": 1.537, "LDA": 1.514, "PBE0": 1.538, "ωB97M-V": 1.537, "Hartree–Fock": 1.582, "MP2": 1.52, "CCSD(T)": 1.534, "ZBL": 1.639, "Kr–C": 1.459, "Molière": 1.496}, "formulas'_errors_in_%_of_r²SCAN's_distance": {"ZBL": 6.7, "Kr–C": -5.1, "Molière": -2.7}, "of_the_methods_but_Hartree–Fock": {"spread_in_%_of_r²SCAN's_distance": 1.6, "against_ZBL": "all stop the atoms closer together"}}, {"energy_eV": 100, "distance_Å": {"r²SCAN": 1.259, "LDA": 1.249, "PBE0": 1.259, "ωB97M-V": 1.259, "Hartree–Fock": 1.273, "MP2": 1.254, "CCSD(T)": 1.259, "ZBL": 1.297, "Kr–C": 1.191, "Molière": 1.242}, "formulas'_errors_in_%_of_r²SCAN's_distance": {"ZBL": 3.1, "Kr–C": -5.4, "Molière": -1.3}, "of_the_methods_but_Hartree–Fock": {"spread_in_%_of_r²SCAN's_distance": 0.8, "against_ZBL": "all stop the atoms closer together"}}, {"energy_eV": 300, "distance_Å": {"r²SCAN": 1.001, "LDA": 0.997, "PBE0": 1.0, "ωB97M-V": 1.0, "Hartree–Fock": 1.004, "MP2": 1.0, "CCSD(T)": 1.001, "ZBL": 1.026, "Kr–C": 0.959, "Molière": 1.018}, "formulas'_errors_in_%_of_r²SCAN's_distance": {"ZBL": 2.5, "Kr–C": -4.2, "Molière": 1.8}, "of_the_methods_but_Hartree–Fock": {"spread_in_%_of_r²SCAN's_distance": 0.4, "against_ZBL": "all stop the atoms closer together"}}, {"energy_eV": 1000, "distance_Å": {"r²SCAN": 0.751, "LDA": 0.749, "PBE0": 0.75, "ωB97M-V": 0.75, "Hartree–Fock": 0.752, "MP2": 0.751, "CCSD(T)": 0.751, "ZBL": 0.767, "Kr–C": 0.724, "Molière": 0.784}, "formulas'_errors_in_%_of_r²SCAN's_distance": {"ZBL": 2.2, "Kr–C": -3.6, "Molière": 4.4}, "of_the_methods_but_Hartree–Fock": {"spread_in_%_of_r²SCAN's_distance": 0.3, "against_ZBL": "all stop the atoms closer together"}}, {"energy_eV": 3000, "distance_Å": {"r²SCAN": 0.55, "LDA": 0.55, "PBE0": 0.55, "ωB97M-V": 0.55, "Hartree–Fock": 0.551, "MP2": 0.551, "CCSD(T)": 0.551, "ZBL": 0.565, "Kr–C": 0.536, "Molière": 0.584}, "formulas'_errors_in_%_of_r²SCAN's_distance": {"ZBL": 2.6, "Kr–C": -2.6, "Molière": 6.0}, "of_the_methods_but_Hartree–Fock": {"spread_in_%_of_r²SCAN's_distance": 0.2, "against_ZBL": "all stop the atoms closer together"}}]}, "momentum_transfer_cross_section": {"about": "The classical scattering integral of 1 − cos θ over the impact area, at that energy in the centre-of-mass frame, by our own quadrature. A calculated curve counts only where it's positive, so the pair's attraction is left out. The nuclear stopping is the energy that the moving atom loses to one at rest, integrated over the impact area, and so is that area times half its loss in a head-on collision. It's for the elements' mean masses, and leaves out electronic stopping.", "values": [{"energy_eV": 100, "area_Å²": {"r²SCAN": 5.69, "LDA": 5.59, "PBE0": 5.69, "ωB97M-V": 5.7, "Hartree–Fock": 5.86, "MP2": 5.63, "CCSD(T)": 5.69, "ZBL": 6.07, "Kr–C": 5.03, "Molière": 5.41}, "formulas'_errors_in_%_of_r²SCAN's_area": {"ZBL": 6.6, "Kr–C": -11.6, "Molière": -5.1}, "nuclear_stopping": {"Ru on Pb": {"energy_in_the_laboratory_eV": 149, "eV_Å²": {"r²SCAN": 373.0, "ZBL": 398.0}}, "Pb on Ru": {"energy_in_the_laboratory_eV": 305, "eV_Å²": {"r²SCAN": 766.0, "ZBL": 816.0}}}}, {"energy_eV": 300, "area_Å²": {"r²SCAN": 3.7, "LDA": 3.67, "PBE0": 3.7, "ωB97M-V": 3.7, "Hartree–Fock": 3.74, "MP2": 3.7, "CCSD(T)": 3.71, "ZBL": 3.86, "Kr–C": 3.34, "Molière": 3.72}, "formulas'_errors_in_%_of_r²SCAN's_area": {"ZBL": 4.1, "Kr–C": -9.8, "Molière": 0.3}, "nuclear_stopping": {"Ru on Pb": {"energy_in_the_laboratory_eV": 446, "eV_Å²": {"r²SCAN": 729.0, "ZBL": 759.0}}, "Pb on Ru": {"energy_in_the_laboratory_eV": 915, "eV_Å²": {"r²SCAN": 1490.0, "ZBL": 1560.0}}}}, {"energy_eV": 1000, "area_Å²": {"r²SCAN": 2.12, "LDA": 2.11, "PBE0": 2.12, "ωB97M-V": 2.12, "Hartree–Fock": 2.13, "MP2": 2.12, "CCSD(T)": 2.12, "ZBL": 2.22, "Kr–C": 1.97, "Molière": 2.28}, "formulas'_errors_in_%_of_r²SCAN's_area": {"ZBL": 4.4, "Kr–C": -7.2, "Molière": 7.4}, "nuclear_stopping": {"Ru on Pb": {"energy_in_the_laboratory_eV": 1488, "eV_Å²": {"r²SCAN": 1390.0, "ZBL": 1450.0}}, "Pb on Ru": {"energy_in_the_laboratory_eV": 3050, "eV_Å²": {"r²SCAN": 2850.0, "ZBL": 2980.0}}}}, {"energy_eV": 3000, "area_Å²": {"r²SCAN": 1.19, "LDA": 1.19, "PBE0": 1.19, "ωB97M-V": 1.19, "Hartree–Fock": 1.2, "MP2": 1.19, "CCSD(T)": 1.19, "ZBL": 1.25, "Kr–C": 1.12, "Molière": 1.33}, "formulas'_errors_in_%_of_r²SCAN's_area": {"ZBL": 4.3, "Kr–C": -6.3, "Molière": 11.1}, "nuclear_stopping": {"Ru on Pb": {"energy_in_the_laboratory_eV": 4463, "eV_Å²": {"r²SCAN": 2350.0, "ZBL": 2450.0}}, "Pb on Ru": {"energy_in_the_laboratory_eV": 9150, "eV_Å²": {"r²SCAN": 4810.0, "ZBL": 5020.0}}}}]}, "electronic_states": {"about": "In r²SCAN. The screening is the energy as a share of the bare nuclei's repulsion. The spin is the excess of electrons with one spin over those with the other, or 2S. Where S² is well over S(S + 1), the determinant mixes several spin states, and its spin needn't be the true ground state's. Other methods' spins are given where their lowest configuration's differs. A dipole is positive if the second atom's end is. The next configuration's energy is over the lowest's, and is given only where one that was run lies within 1 eV. It has to differ in its numbers of σ, π, δ or φ electrons, or of doubly filled orbitals.", "values": [{"distance_Å": 0.4, "screening": 0.0624, "electrons": "42 σ, 52 π, 24 δ, 8 φ", "spin": 0, "S²": 0.0, "highest_filled_level_eV": -4.08, "dipole_D": -3.14, "spin_in_other_methods": {"Hartree–Fock": 2}, "next_configuration_eV": 0.02, "starts_tried": 15}, {"distance_Å": 0.45, "screening": 0.049, "electrons": "44 σ, 50 π, 24 δ, 8 φ", "spin": 2, "S²": 2.01, "highest_filled_level_eV": -4.07, "dipole_D": -2.7, "next_configuration_eV": 0.4, "starts_tried": 20}, {"distance_Å": 0.5, "screening": 0.0392, "electrons": "44 σ, 52 π, 24 δ, 6 φ", "spin": 0, "S²": 1.0, "highest_filled_level_eV": -5.31, "dipole_D": -6.18, "spin_in_other_methods": {"LDA": 2, "PBE0": 2, "ωB97M-V": 2, "Hartree–Fock": 2, "MP2": 2}, "next_configuration_eV": 0.78, "starts_tried": 24}, {"distance_Å": 0.6, "screening": 0.0261, "electrons": "46 σ, 52 π, 24 δ, 4 φ", "spin": 0, "S²": 0.0, "highest_filled_level_eV": -4.57, "dipole_D": 2.96, "starts_tried": 16}, {"distance_Å": 0.7, "screening": 0.0176, "electrons": "46 σ, 52 π, 24 δ, 4 φ", "spin": 0, "S²": 0.0, "highest_filled_level_eV": -4.8, "dipole_D": 2.4, "starts_tried": 9}, {"distance_Å": 0.8, "screening": 0.0119, "electrons": "46 σ, 52 π, 24 δ, 4 φ", "spin": 0, "S²": 0.0, "highest_filled_level_eV": -4.91, "dipole_D": 2.27, "starts_tried": 7}, {"distance_Å": 0.9, "screening": 0.0082, "electrons": "46 σ, 52 π, 24 δ, 4 φ", "spin": 0, "S²": 0.0, "highest_filled_level_eV": -5.04, "dipole_D": 2.15, "starts_tried": 7}, {"distance_Å": 1.0, "screening": 0.00579, "electrons": "45 σ, 53 π, 24 δ, 4 φ", "spin": 2, "S²": 2.01, "highest_filled_level_eV": -4.51, "dipole_D": -0.26, "spin_in_other_methods": {"LDA": 0, "PBE0": 0, "ωB97M-V": 0, "MP2": 0, "CCSD(T)": 0}, "next_configuration_eV": 0.08, "starts_tried": 16}, {"distance_Å": 1.1, "screening": 0.00413, "electrons": "45 σ, 53 π, 24 δ, 4 φ", "spin": 2, "S²": 2.01, "highest_filled_level_eV": -4.87, "dipole_D": -0.52, "spin_in_other_methods": {"MP2": 0, "CCSD(T)": 0}, "next_configuration_eV": 0.59, "starts_tried": 15}, {"distance_Å": 1.2, "screening": 0.00296, "electrons": "45 σ, 53 π, 24 δ, 4 φ", "spin": 2, "S²": 2.01, "highest_filled_level_eV": -4.52, "dipole_D": -0.14, "spin_in_other_methods": {"LDA": 0, "MP2": 0, "CCSD(T)": 0}, "next_configuration_eV": 0.36, "starts_tried": 38}, {"distance_Å": 1.3, "screening": 0.00211, "electrons": "46 σ, 52 π, 24 δ, 4 φ", "spin": 0, "S²": 0.0, "highest_filled_level_eV": -4.29, "dipole_D": 1.15, "spin_in_other_methods": {"Hartree–Fock": 2}, "next_configuration_eV": 0.15, "starts_tried": 37}, {"distance_Å": 1.4, "screening": 0.00148, "electrons": "46 σ, 52 π, 24 δ, 4 φ", "spin": 0, "S²": 0.0, "highest_filled_level_eV": -4.06, "dipole_D": 0.75, "spin_in_other_methods": {"Hartree–Fock": 2}, "next_configuration_eV": 0.62, "starts_tried": 31}, {"distance_Å": 1.5, "screening": 0.00102, "electrons": "46 σ, 52 π, 24 δ, 4 φ", "spin": 0, "S²": 0.0, "highest_filled_level_eV": -3.88, "dipole_D": 0.4, "spin_in_other_methods": {"Hartree–Fock": 2}, "next_configuration_eV": 0.47, "starts_tried": 30}, {"distance_Å": 1.6, "screening": 0.000693, "electrons": "46 σ, 52 π, 24 δ, 4 φ", "spin": 0, "S²": 0.33, "highest_filled_level_eV": -3.91, "dipole_D": 0.05, "spin_in_other_methods": {"Hartree–Fock": 4, "MP2": 2}, "next_configuration_eV": 0.23, "starts_tried": 34}, {"distance_Å": 1.8, "screening": 0.000267, "electrons": "47 σ, 52 π, 23 δ, 4 φ", "spin": 2, "S²": 2.04, "highest_filled_level_eV": -4.31, "dipole_D": -0.08, "spin_in_other_methods": {"Hartree–Fock": 0, "MP2": 0}, "next_configuration_eV": 0.54, "starts_tried": 29}, {"distance_Å": 2.0, "screening": 4.08e-05, "electrons": "47 σ, 52 π, 23 δ, 4 φ", "spin": 2, "S²": 2.05, "highest_filled_level_eV": -4.39, "dipole_D": -0.67, "spin_in_other_methods": {"Hartree–Fock": 0}, "next_configuration_eV": 0.35, "starts_tried": 32}, {"distance_Å": 2.2, "screening": -6.84e-05, "electrons": "47 σ, 52 π, 23 δ, 4 φ", "spin": 2, "S²": 2.15, "highest_filled_level_eV": -4.18, "dipole_D": -0.62, "spin_in_other_methods": {"Hartree–Fock": 0, "MP2": 0}, "next_configuration_eV": 0.59, "starts_tried": 27}, {"distance_Å": 2.4, "screening": -0.000114, "electrons": "47 σ, 52 π, 23 δ, 4 φ", "spin": 2, "S²": 2.4, "highest_filled_level_eV": -4.1, "dipole_D": -0.42, "spin_in_other_methods": {"MP2": 4}, "next_configuration_eV": 0.52, "starts_tried": 27}]}, "convergence_with_the_basis": [{"distance_Å": 0.6, "r²SCAN_eV": {"double_zeta": 2285.6, "triple_zeta": 2261.0, "quadruple_zeta": 2252.9}, "triple_over_quadruple_in_%": 0.4}, {"distance_Å": 1.0, "r²SCAN_eV": {"double_zeta": 307.0, "triple_zeta": 300.7, "quadruple_zeta": 298.9}, "triple_over_quadruple_in_%": 0.6}, {"distance_Å": 1.5, "r²SCAN_eV": {"double_zeta": 36.23, "triple_zeta": 35.37, "quadruple_zeta": 35.25}, "triple_over_quadruple_in_%": 0.3}, {"distance_Å": 1.8, "r²SCAN_eV": {"double_zeta": 7.885, "triple_zeta": 7.702, "quadruple_zeta": 7.667}, "triple_over_quadruple_in_%": 0.5}], "against_VASP": {"about": "How close VASP's PAW files can come. These are other runs than those above: r²SCAN without spin and with Fermi smearing of 0.3 eV, for the pair and its atoms, so that both codes treat spin and occupations alike. The values are free energies. VASP had its PBE-made files, a cubic box of 11 Å and the stated cutoff. Its error is against PySCF with all electrons, and includes those of its frozen cores, its overlapping spheres, its cutoff and its box, and that of PySCF's basis. The box's reached 3.5% in tests with Cs, at 3 eV. VASP's error is given as a percentage only where the all-electron repulsion is over 3 eV. A null is a run that didn't converge or finish, as VASP's may not where its spheres overlap far.", "values": [{"distance_Å": 1.1, "all_electrons_eV": 193.8, "VASP_eV": {"Ru and Pb at 400 eV": 29.85, "Ru_pv and Pb_d at 400 eV": 111.8, "Ru_sv_GW and Pb_sv_GW at 900 eV": 218.6}, "error_in_%": {"Ru and Pb at 400 eV": -84.6, "Ru_pv and Pb_d at 400 eV": -42.3, "Ru_sv_GW and Pb_sv_GW at 900 eV": 12.8}}, {"distance_Å": 1.2, "all_electrons_eV": 126.5, "VASP_eV": {"Ru and Pb at 400 eV": 20.77, "Ru_pv and Pb_d at 400 eV": 73.29, "Ru_sv_GW and Pb_sv_GW at 900 eV": 136.8}, "error_in_%": {"Ru and Pb at 400 eV": -83.6, "Ru_pv and Pb_d at 400 eV": -42.1, "Ru_sv_GW and Pb_sv_GW at 900 eV": 8.1}}, {"distance_Å": 1.3, "all_electrons_eV": 82.52, "VASP_eV": {"Ru and Pb at 400 eV": 14.67, "Ru_pv and Pb_d at 400 eV": 49.52, "Ru_sv_GW and Pb_sv_GW at 900 eV": 86.56}, "error_in_%": {"Ru and Pb at 400 eV": -82.2, "Ru_pv and Pb_d at 400 eV": -40.0, "Ru_sv_GW and Pb_sv_GW at 900 eV": 4.9}}, {"distance_Å": 1.4, "all_electrons_eV": 53.3, "VASP_eV": {"Ru and Pb at 400 eV": 10.43, "Ru_pv and Pb_d at 400 eV": 34.15, "Ru_sv_GW and Pb_sv_GW at 900 eV": 54.91}, "error_in_%": {"Ru and Pb at 400 eV": -80.4, "Ru_pv and Pb_d at 400 eV": -35.9, "Ru_sv_GW and Pb_sv_GW at 900 eV": 3.0}}, {"distance_Å": 1.5, "all_electrons_eV": 33.85, "VASP_eV": {"Ru and Pb at 400 eV": 7.348, "Ru_pv and Pb_d at 400 eV": 23.58, "Ru_sv_GW and Pb_sv_GW at 900 eV": 34.47}, "error_in_%": {"Ru and Pb at 400 eV": -78.3, "Ru_pv and Pb_d at 400 eV": -30.4, "Ru_sv_GW and Pb_sv_GW at 900 eV": 1.8}}, {"distance_Å": 1.6, "all_electrons_eV": 20.85, "VASP_eV": {"Ru and Pb at 400 eV": 4.924, "Ru_pv and Pb_d at 400 eV": 15.88, "Ru_sv_GW and Pb_sv_GW at 900 eV": 21.09}, "error_in_%": {"Ru and Pb at 400 eV": -76.4, "Ru_pv and Pb_d at 400 eV": -23.8, "Ru_sv_GW and Pb_sv_GW at 900 eV": 1.1}}, {"distance_Å": 1.8, "all_electrons_eV": 6.224, "VASP_eV": {"Ru and Pb at 400 eV": 1.045, "Ru_pv and Pb_d at 400 eV": 5.544, "Ru_sv_GW and Pb_sv_GW at 900 eV": 6.286}, "error_in_%": {"Ru and Pb at 400 eV": -83.2, "Ru_pv and Pb_d at 400 eV": -10.9, "Ru_sv_GW and Pb_sv_GW at 900 eV": 1.0}}, {"distance_Å": 2.0, "all_electrons_eV": -0.194, "VASP_eV": {"Ru and Pb at 400 eV": -1.67, "Ru_pv and Pb_d at 400 eV": -0.167, "Ru_sv_GW and Pb_sv_GW at 900 eV": -0.169}}, {"distance_Å": 2.2, "all_electrons_eV": -2.711, "VASP_eV": {"Ru and Pb at 400 eV": -3.094, "Ru_pv and Pb_d at 400 eV": -2.671, "Ru_sv_GW and Pb_sv_GW at 900 eV": -2.697}}, {"distance_Å": 2.4, "all_electrons_eV": -3.42, "VASP_eV": {"Ru and Pb at 400 eV": -3.527, "Ru_pv and Pb_d at 400 eV": -3.401, "Ru_sv_GW and Pb_sv_GW at 900 eV": -3.41}}]}, "notes_on_the_results": {"doubts": ["CCSD(T) isn't given at 1.6 Å, where its two bases seem to have ended in unlike determinants.", "At 1.5, 2.2 Å a coupled-cluster amplitude is over 0.25, so one determinant describes the pair poorly, and MP2 and CCSD(T) are less sure there.", "At 1.8, 2, 2.2 Å MP2 is over 1.5 eV and over 10% from CCSD(T), so its second order isn't enough there."]}, "run_times": ["a free atom's levels in PySCF, in r²SCAN and then Hartree–Fock, to choose its frozen core, 2 runs (1 atoms): 9 to 31 s each on 16 vCPUs (AMD EPYC).", "all-electron runs of a free atom in PySCF: a search of its configurations in r²SCAN, and then LDA, PBE0, ωB97M-V, Hartree–Fock, MP2 and CCSD(T), 2 runs (1 atoms): 93 to 129 s each on 16 vCPUs (AMD EPYC).", "all-electron runs of the pair at each distance in PySCF: a search of its configurations in r²SCAN, and then LDA, PBE0, ωB97M-V, Hartree–Fock, MP2 and CCSD(T) (2 atoms): 21,211 s on 32 vCPUs (Intel Xeon).", "a search of the pair's configurations, in all-electron Hartree–Fock in PySCF (2 atoms): 8,775 s on 32 vCPUs (AMD EPYC).", "all-electron runs of a free atom in PySCF, from each high-spin filling of its s and d orbitals: r²SCAN, LDA, PBE0, ωB97M-V, Hartree–Fock, MP2 and CCSD(T) (1 atoms): 512 s on 16 vCPUs (AMD EPYC).", "all-electron r²SCAN single points without spin in PySCF, of the pair and its atoms (2 atoms): 375 s on 16 vCPUs (AMD EPYC)."]}